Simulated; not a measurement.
{"formula": "Ta5W4Cr", "space_group": "P4/mmm", "property": "plasma frequency and Fermi velocity", "method": {"name": "r²SCAN", "program": "The DFT code and BoltzTraP2 26.3.1", "known_error": "In our tests on 28 metals, its plasma frequencies missed the measured ones by 13% in the median and were mostly too high, most of all in the magnets Fe and FeSn, at 1.7 and 2.6 times the measured."}, "notes": ["BoltzTraP2 interpolated the bands from 1995 irreducible k-points. The sums over the Fermi surface are at 300 K, without spin–orbit coupling. The plasma frequency is Drude's, unscreened. All electrons are taken to have one mean free path λ, which isn't calculated. Correlations that make electrons heavier are left out.", "These are the figures of the magnetic order that is given, and can change much with that order.", "The remaining notes are on the crystal's structure and ground state.", "r²SCAN puts the magnetic metals Cr, Fe and Co too low in energy beside many of their compounds, so one that has been made can seem unstable, most of all where that element is among its competing phases.", "r²SCAN can give a metal moments that are too large, or that the real one lacks, and can choose the wrong order."], "caution": "The crystal's structure or ground state is in some doubt; see the notes after the results.", "values": {"plasma_frequency_eV": 6.64, "rms_fermi_velocity_1e5_m_per_s": 6.09, "resistivity_times_mean_free_path_1e-16_ohm_m2": 7.56, "lowest_plasma_frequency_eV": 5.6, "highest_plasma_frequency_eV": 7.11, "resistivity_times_mean_free_path_along_best_axis_1e-16_ohm_m2": 6.5, "resistivity_times_mean_free_path_along_worst_axis_1e-16_ohm_m2": 11.2, "spin_polarisation_of_current_percent": 2}, "structure": {"cell": {"a": 3.205, "c": 16.025}, "sites": [["Ta", "1a", 0, 0, 0], ["Ta", "2g", 0, 0, 0.2029], ["Ta", "2g", 0, 0, 0.4051], ["W", "2h", 0.5, 0.5, 0.1013], ["W", "2h", 0.5, 0.5, 0.3042], ["Cr", "1d", 0.5, 0.5, 0.5]], "relaxed_in": "r²SCAN", "starting_structure": "a calculated one from the Alexandria database"}, "ground_state": {"method": "r²SCAN", "program": "dft", "energy_above_hull_meV_per_atom": 39, "magnetic_order": "ferromagnetic", "kind_of_order_is_decided_in_this_method": false}, "notes_on_the_results": {"notes": ["The plasma frequency is 7.11 eV in the ab plane and 5.60 along c, with a root mean square of 6.64.", "The resistivity times λ is 6.50 × 10⁻¹⁶ Ω m² in the ab plane and 11.2 along c, with a harmonic mean of 7.56.", "The mean plasma frequency is 4.75 eV for the majority spin and 4.65 eV for the minority spin, which add in squares. In these sums the two spins have 0.30 and 0.45 states per eV and atom, with root-mean-square velocities of 6.92 and 5.47 × 10⁵ m/s. With one relaxation time, the current's spin polarisation is 2%, in favour of the majority spin.", "The remaining notes are on the crystal's structure and ground state.", "The magnetic order is undecided, since the lowest states are too close to rank with confidence."]}, "run_times": {"this_property": ["r²SCAN single point with band energies, 12 runs (10 atoms, 512 k-points, spin-polarised): from 16 s (bands at 57 k-points) to 37 s (bands at 665 k-points) on 16 vCPUs (AMD EPYC), summing to 6.2 min.", "BoltzTraP2, band interpolation and Boltzmann transport, 5 runs (10 atoms, 27 bands): from 13 s (308 irreducible k-points) to 50 s (1,995 irreducible k-points) on 4 vCPUs (AMD EPYC), summing to 1.9 min.", "Together these used 1.8 vCPU-hours."]}}